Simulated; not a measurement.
{"formula": "CsRb2Mn3Cl9", "space_group": "R-3m", "property": "Bader charges", "method": {"name": "r²SCAN+U+rVV10 (U = 1.7 eV on Mn), with Bader's analysis of the density", "program": "our DFT code", "known_error": "In our tests on over 100 crystals, our DFT code's and VASP's mean charges of an element differed by 0.01 e in the median, and by about 0.3 e at most, in perchlorates, where our DFT code's match a calculation with all the electrons."}, "notes": ["A Bader charge is not an oxidation state: in a salt it's usually smaller, and in an alloy it also counts how the atoms share the space.", "Our own script averages the atoms' charges, and gives any maximum of the density on a bond between two like atoms of a non-metal or metalloid to those atoms.", "The remaining notes are on the crystal's structure and ground state.", "In our tests on five chlorides and bromides, the gap in r²SCAN with a U was up to 1.5 eV too narrow.", "r²SCAN+U+rVV10 can choose the wrong magnetic order, or give one to a crystal that really has none."], "structure": {"cell": {"a": 7.129, "c": 27.056}, "sites": [["Cs", "3a", 0, 0, 0], ["Rb", "6c", 0, 0, 0.2208], ["Mn", "3b", 0, 0, 0.5], ["Mn", "6c", 0, 0, 0.3856], ["Cl", "9e", 0.5, 0, 0], ["Cl", "18h", 0.1626, 0.8374, 0.5564]], "relaxed_in": "r²SCAN+U+rVV10 (U = 1.7 eV on Mn)", "starting_structure": "a calculated one, made by putting other elements into a structure from the Materials Project or the Crystallography Open Database and relaxing it with the learned potential PET-OMat"}, "values": {"mean_charges_e": {"Cs": 0.88, "Rb": 0.89, "Mn": 1.44, "Cl": -0.78}, "mean_basin_volumes_Å3": {"Cs": 34.9, "Rb": 28.9, "Mn": 10.9, "Cl": 30.2}}, "ground_state": {"method": "r²SCAN+U+rVV10", "program": "our DFT code", "energy_above_hull_meV_per_atom": 4, "magnetic_order": "antiferromagnetic"}, "run_times": {"this_property": ["Our DFT code, r²SCAN+U+rVV10 single point with Bader charges (30 atoms, 64 k-points, spin-polarised): 48 s on 16 vCPUs (Intel Xeon)."]}}